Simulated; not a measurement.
{"formula": "Rb2Ga2P2S9", "space_group": "Pmn2_1", "property": "large polarons", "method": {"name": "r²SCAN+rVV10, by Fröhlich's model and Feynman's solution of it, from the band masses, the Born charges and the vibrations at Γ, with the response to a field in r²SCAN", "program": "dft", "known_error": "In our tests on six simple semiconductors and halides, the electrons' coupling lay within 20% of the value that follows from measurements in five (listed by Devreese, arXiv:cond-mat/0004497) and was half of it in CuCl (whose measured phonon we took from memory), and holes, edges of d or f bands and compounds of Pb, Bi or Po weren't tested."}, "notes": ["Masses are in electron masses, at the polar phonons' energy from each band edge, and α is the Fröhlich coupling. The model leaves out short-range forces, which can trap a carrier whatever its α.", "Here k is in the reciprocal vectors of the cell that is given.", "The remaining notes are on the crystal's structure and ground state.", "The gap in r²SCAN+rVV10 is typically 20 to 30% too narrow, by our tests."], "values": {"electron_frohlich_coupling": 4.76, "electron_polaron_binding_meV": 98, "electron_polaron_mass_m_e": null, "hole_frohlich_coupling": 4.98, "hole_polaron_binding_meV": 112, "hole_polaron_mass_m_e": null, "mean_longitudinal_polar_phonon_meV": 20}, "structure": {"cell": {"a": 7.06, "b": 11.841, "c": 9.64}, "sites": [["Rb", "2a", 0, 0.0988, 0], ["Rb", "2a", 0, 0.6135, 0.3413], ["Ga", "4b", 0.2422, 0.2967, 0.3019], ["P", "2a", 0, 0.0563, 0.4227], ["P", "2a", 0, 0.3125, 0.6179], ["S", "2a", 0, 0.1328, 0.6222], ["S", "2a", 0, 0.3468, 0.8176], ["S", "2a", 0, 0.3587, 0.1744], ["S", "2a", 0, 0.6486, 0.6898], ["S", "2a", 0, 0.8945, 0.468], ["S", "4b", 0.242, 0.1005, 0.3171], ["S", "4b", 0.2422, 0.3718, 0.5238]], "relaxed_in": "r²SCAN+rVV10", "starting_structure": "a measured one from the Crystallography Open Database"}, "ground_state": {"method": "r²SCAN+rVV10", "program": "dft", "energy_above_hull_meV_per_atom": 0, "magnetic_order": "none"}, "notes_on_the_results": {"notes": ["ε∞ is 3.91 and ε₀ is 6.23, and 1/ε∞ − 1/ε₀, as a mean over directions, is 0.0948. The longitudinal polar modes that screen most lie between 8 and 69 meV. One mean stands for them only roughly.", "Electrons, at the zone-boundary point k = (0, 0.5, 0): the conductivity mass is 1.4, and α uses ⟨√m⟩² = 2.9. Summed over the polar modes, α is 4.76, and with a mean phonon of 19 meV the length √(ħ/2mω) is 8.3 Å. The polaron is bound by 98.1 meV, and its mass is 12. With the band's anisotropy, the coupling adds to the polaron's mass, to first order, as α = 7.93 would in a round band. By direction and band, the masses run from about 0.51 to 25 or more, so one mass stands for them only roughly. The polaron's mass counts as no value, since at so strong a coupling it rises steeply with any error in α, and the carrier may trap itself. The conductivity mass and the polaron's mass are unsure, since they depend on how the band is interpolated and averaged between the calculated directions.", "Holes, at the zone-boundary point k = (0, 0.5, 0): the conductivity mass is 2.6, and α uses ⟨√m⟩² = 3.6. Summed over the polar modes, α is 4.98, and with a mean phonon of 21 meV the length √(ħ/2mω) is 7.1 Å. The polaron is bound by 112 meV, and its mass is 16. With the band's anisotropy, the coupling adds to the polaron's mass, to first order, as α = 6.70 would in a round band. By direction and band, the masses run from about 1.4 to 13 or more, so one mass stands for them only roughly. The polaron's mass counts as no value, since at so strong a coupling it rises steeply with any error in α, and the carrier may trap itself.", "Each band within 0.12 eV of an edge is calculated out to 0.4 Å⁻¹ from it, and interpolated smoothly between the calculated directions. The conductivity mass is from the carriers' mean squared speed in those bands, by Boltzmann's weights. Their kT is set to two fifths of the phonons' energy, so that a parabolic band's current would be carried at that energy.", "For the coupling and the range of masses, a band is taken as a parabola in each direction, which understates α and the polaron's mass where it flattens further out. Where it doesn't reach the phonons' energy, the parabola is fitted where it comes nearest to that, and is rough. In the coupling, a split-off band counts by its Boltzmann factor at 300 K, or is left out if it's over 0.04 eV away and flat in some direction. A polaron's mass is the conductivity mass times the factor that Feynman's whole solution gives for the ellipsoid that best fits its band."]}, "run_times": {"this_property": ["r²SCAN+rVV10 finite-difference Γ-point phonons with their ground state (30 atoms, 24 k-points): 11 min on 16 vCPUs (Intel Xeon).", "r²SCAN DFPT permittivity and Born charges with their ground state (30 atoms, 24 k-points, further k-points of its own for the field's response): 3.9 min on 16 vCPUs (Intel Xeon).", "r²SCAN+rVV10 single point with band energies (30 atoms, 12 k-points, bands at 56 k-points): 22 s on 16 vCPUs (AMD EPYC).", "Together these used 4.0 vCPU-hours."]}}